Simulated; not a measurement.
{"about": "The threshold displacement energy is the least kinetic energy that one atom of a crystal has to be given for a defect to be left behind. It decides which ions and electrons damage the crystal in plasma etching, ion implantation and electron microscopy, and it depends strongly on the direction of the kick.", "case": "Ge, bonded to 4 Ge, in Ge (diamond structure), kicked in one direction (about 3° off [1 0 0], 52° from pointing at a bonded neighbour)", "series": ["Displacing Ge, bonded to 4 Ge, in Ge (diamond structure), as the kick's direction (indexed in cubic axes) changes", "Displacing an atom A, bonded to 4 A, in crystals A of the diamond structure, with the kick's direction fixed (about 3° off [1 0 0], 52° from pointing at a bonded neighbour), as the crystal changes"], "method": "Born–Oppenheimer molecular dynamics in r²SCAN, in VASP (plane waves to 300 eV, the PAW files Ge, one mean-value k-point, no spin, and Gaussian smearing of 0.1 eV), in a cell of 144 atoms at the lattice constants of r²SCAN. One atom of the relaxed crystal is given the kick, and our own velocity Verlet integrator moves the atoms on VASP's forces. Friction on the half of the atoms that lie farthest from the kick stands in for the rest of the crystal. A trajectory ends once every atom is back on a site of its own element, though not necessarily its first one, or once the damage has stopped changing. What is left is then relaxed, and counts as damage if an atom is still out of place and the cell lies over 0.5 eV above the perfect one. The kick is raised in strides of 20%, or more while no atom gets far, and the first stride that leaves damage is halved. Where an atom first went over 1.8 bonds and came back, at under two thirds of the threshold, the kicks 9.5% on either side are tried too.", "limits": "The nuclei are classical and start at rest, with no thermal or zero-point motion, which would blur the threshold. The electrons stay in their lowest state without spin, so excited states and doping play no part. The cell as a whole is neutral, though a vacancy and an interstitial in it can take opposite charges. Damage counts as lasting if it's still there at the end, however small the barrier to its healing, so much of it may not survive at room temperature. A stronger kick doesn't always leave more damage, and a narrow window of damage can be missed between the kicks that were tried, or below them.", "tests_of_the_method": "The cell's size, the friction and the rules for ending a trajectory were tested without DFT, on 180 thresholds in eight classical models of Si, diamond, SiC, GaN, CdTe, quartz and MgO, against longer runs in cells of about 4,000 atoms with no friction, and with the damage relaxed in both. Of the thresholds for any damage, 60% were the same and 86% within 20%, but 8% differed by over a factor of 1.5, and those for a vacancy and an interstitial did about as well. In the same models a search in steps of 9.5% found a lower window of damage in a tenth of the cases, a median 30% lower. The PAW files' errors at short range are from two free atoms' energy in r²SCAN, in VASP at 400 eV, less that with all electrons, in PySCF. Of 24 relaxed vacancy–interstitial pairs that were drawn at random (in Al2O3, AlN, GaAs, Ge, MgO, Si3N4, SiC, SiGe, SiO2), and run for 0.5 ps at about 250 K, 24 lasted. ", "lab_check": "In tetrahedral semiconductors this method passed its check against measurements. It sets r²SCAN's least threshold for a vacancy and an interstitial, over 10 to 16 directions, against one study's least threshold for each atom, as measured by irradiation with electrons: Si in Si, 10.4 against 12.9 eV (−19%, Loferski and Rappaport, Phys. Rev. 111, 432 (1958)); Ge in Ge, 9.52 against 14.5 eV (−34%, Loferski and Rappaport, Phys. Rev. 111, 432 (1958)); C in diamond, 31.1 against 35 eV (−11%, Phys. Rev. B 14, 3690 (1976)); C in SiC (3C), 18 against 21 eV (−14%, Limoge, C. R. Physique 9, 370 (2008)); As in GaAs, 10.4 against 10 eV (+4%, Barry et al., IEEE Trans. Nucl. Sci. 37, 1726 (1990)); P in InP, 10.4 against 8 eV (+30%, Massarani and Bourgoin, Phys. Rev. B 34, 2470 (1986)); Ga in GaN, 23.7 against 19 eV (+25%, IEEE Trans. Nucl. Sci. (2002)). The median error is 19%, against a pass mark of 25%. Of the 13 pairs whose measured values differ by a factor of 1.5 or more, 11 are in the right order, against a mark of 80%, and the error in their log ratios is 32% of those ratios' size, against a mark of 50%. Our rule for an empty site was changed after InP's first results had been seen. That is 7 of the 14 atoms that were planned, and the rest were left out for their cost and their little use in chips. Indium in InP wasn't among them, as its two measurements disagree (3 to 4 eV, and 6.7), but our 10.4 eV is at least 55% over both, and with 6.7 the pairs' order would just miss its mark. Our damage may be among any element and has to last only a picosecond or less, whereas a measurement is put down to one element, and sees only defects that last far longer.", "crystal_in_r²SCAN": {"name": "Ge (diamond structure)", "axes_in_which_directions_are_indexed_Å": {"a": [5.679, 0.0, 0.0], "b": [0.0, 5.679, 0.0], "c": [0.0, 0.0, 5.679]}, "volume_per_atom_Å³": 22.89, "masses_Da": {"Ge": 72.63}, "shortest_distance_between_the_supercell's_images_Å": 16.6, "the_struck_atom's_bonds_Å": {"Ge": [2.46, 2.46, 2.46, 2.46]}, "the_struck_atom's_Bader_charge": 0.0, "mean_Bader_charges": {"Ge": 0.0}}, "direction": {"name": "about 3° off [1 0 0], 52° from pointing at a bonded neighbour", "unit_vector": [0.999, 0.048, 0.021], "atoms_near_its_line": [{"element": "Ge", "ahead_Å": 1.32, "aside_Å": 2.07}, {"element": "Ge", "ahead_Å": 1.52, "aside_Å": 1.94}, {"element": "Ge", "ahead_Å": 4.22, "aside_Å": 2.1}, {"element": "Ge", "ahead_Å": 4.29, "aside_Å": 1.94}]}, "threshold_displacement_energy_in_r²SCAN": {"for_any_lasting_damage": {"eV": 16.4, "between_eV": [15.7, 17.2]}, "for_a_vacancy_and_an_interstitial": {"eV": 16.4, "between_eV": [15.7, 17.2]}, "about": "Each is the middle of the two kicks that it lies between. The second needs an empty site: one that is left over when as many sites as possible are each given an atom of their own, within 0.8 of their shortest bond, or 0.65 for an atom of another element that has a nearer site. The second is usually sought up to three times the first, or 153 eV. The first also counts switched bonds and swapped atoms, if they cost over 0.5 eV. Either counts damage among any of the crystal's elements, and not only the struck one."}, "kicks_tried_in_r²SCAN": [{"kick_eV": 6.91, "outcome": "no damage: the crystal healed", "farthest_move_of_the_struck_atom_Å": 1.67, "most_kinetic_energy_of_another_atom_eV": 1.0, "fs": 197, "steps": 34, "drift_in_energy_as_percent_of_the_kick": 0.1}, {"kick_eV": 8.29, "outcome": "no damage: the crystal healed", "farthest_move_of_the_struck_atom_Å": 2.36, "most_kinetic_energy_of_another_atom_eV": 1.3, "fs": 338, "steps": 64, "drift_in_energy_as_percent_of_the_kick": 0.2}, {"kick_eV": 9.95, "outcome": "no damage: the crystal healed", "farthest_move_of_the_struck_atom_Å": 3.05, "most_kinetic_energy_of_another_atom_eV": 1.3, "fs": 620, "steps": 113, "drift_in_energy_as_percent_of_the_kick": 0.2}, {"kick_eV": 11.9, "outcome": "no damage: the crystal healed", "farthest_move_of_the_struck_atom_Å": 3.45, "most_kinetic_energy_of_another_atom_eV": 1.7, "fs": 427, "steps": 84, "drift_in_energy_as_percent_of_the_kick": -0.1}, {"kick_eV": 14.3, "outcome": "no damage: the crystal healed", "farthest_move_of_the_struck_atom_Å": 3.79, "most_kinetic_energy_of_another_atom_eV": 2.2, "fs": 512, "steps": 106, "drift_in_energy_as_percent_of_the_kick": 0.0}, {"kick_eV": 15.7, "outcome": "no damage: the crystal healed, after 2 Ge atoms had changed places", "farthest_move_of_the_struck_atom_Å": 4.37, "most_kinetic_energy_of_another_atom_eV": 1.7, "fs": 634, "steps": 116, "drift_in_energy_as_percent_of_the_kick": -0.3}, {"kick_eV": 17.2, "outcome": "damage (empty sites: 1 Ge; atoms between sites or sharing one: 1 Ge)", "farthest_move_of_the_struck_atom_Å": 6.13, "most_kinetic_energy_of_another_atom_eV": 2.8, "stored_energy_eV": 6.23, "fs": 716, "steps": 127, "drift_in_energy_as_percent_of_the_kick": -0.1}], "course_of_the_weakest_damaging_kick_in_r²SCAN": {"kick_eV": 17.2, "columns": ["fs", "the struck atom's distance from its site, Å", "its kinetic energy, eV", "the cell's potential energy, eV"], "rows": [[6.33, 0.42, 16.19, 1.0], [8.05, 0.54, 15.64, 1.54], [11.58, 0.76, 14.32, 2.8], [19.16, 1.2, 11.68, 4.96], [27.49, 1.65, 10.18, 5.62], [40.62, 2.32, 9.61, 5.82], [59.53, 3.21, 6.57, 8.94], [89.51, 4.0, 0.35, 11.04], [133.52, 4.12, 0.05, 12.7], [201.02, 4.67, 0.76, 13.62], [297.63, 5.44, 0.27, 11.22], [446.23, 5.44, 0.1, 10.01], [663.73, 5.55, 0.25, 9.38]], "highest_potential_energy": {"eV": 14.85, "as_percent_of_the_kick": 86, "fs": 171.0, "the_struck_atom's_distance_from_its_site_Å": 4.33}, "most_kinetic_energy_of_another_atom": {"element": "Ge", "eV": 2.8, "fs": 98.1}, "closest_approaches_Å": {"Ge–Ge": 2.03}, "error_of_the_PAW_files_for_two_free_atoms_that_close_as_percent_of_the_kick": {"Ge–Ge": 0.1}}, "what_it_leaves_in_r²SCAN": {"kick_eV": 17.2, "the_struck_atom_ends": "on another site of its own element, 5.5 Å from its start", "empty_sites": [{"element": "Ge", "from_the_struck_atom's_site_Å": 2.46}], "atoms_out_of_place": 1, "those_atoms": [{"atom": "another Ge (number 98)", "moved_Å": 2.76, "nearest_site": "Ge", "from_that_site_Å": 2.38, "from_the_nearest_empty_site_or_its_periodic_image_Å": 7.29, "neighbours_Å": [["Ge", 2.58], ["Ge", 2.61], ["Ge", 2.63], ["Ge", 2.63], ["Ge", 2.89], ["Ge", 2.89], ["Ge", 2.92], ["Ge", 2.95]]}], "atoms_that_took_a_like_atom's_site": 2, "stored_energy_eV": 6.23, "stored_as_percent_of_the_kick": 36}, "energies_by_method": {"about": "Single points in VASP, without spin, on the r²SCAN structures from the kick of 17.2 eV, each less the perfect cell's energy in the same method. They show how far the methods agree on the energies behind the threshold, and aren't thresholds themselves.", "potential_energy_of_its_highest_frame": {"r²SCAN": {"eV": 14.85}, "PBEsol": {"eV": 12.34, "percent_over_r²SCAN": -16.9}, "RPBE": {"eV": 12.84, "percent_over_r²SCAN": -13.6}, "HSE06": {"eV": 15.09, "percent_over_r²SCAN": 1.6}, "with_other_settings": {"r²SCAN on four k-points": {"eV": 14.78, "percent_over_r²SCAN": -0.5}}, "the_methods_agree_on_its_sign": true}, "energy_stored_in_the_relaxed_damage": {"r²SCAN": {"eV": 6.23}, "PBEsol": {"eV": 4.66, "percent_over_r²SCAN": -25.1}, "RPBE": {"eV": 4.67, "percent_over_r²SCAN": -25.0}, "HSE06": {"eV": 6.43, "percent_over_r²SCAN": 3.2}, "with_other_settings": {"r²SCAN on four k-points": {"eV": 6.28, "percent_over_r²SCAN": 0.9}}, "the_methods_agree_on_its_sign": true}, "spin": "In r²SCAN, a start from parallel moments on the atoms around the damage finds no lower state with spin."}, "projectiles_from_r²SCAN's_threshold_for_any_damage": {"about": "The least energy with which each could hand a free atom of this element 16.4 eV, in one head-on collision. These aren't a real ion's thresholds: it loses energy on its way in and pushes on several atoms at once, but in a compound can hand on more by way of another element's atom.", "ions_eV": {"H": 304.0, "He": 82.8, "B": 36.4, "F": 24.9, "Ar": 17.9, "As": 16.4, "Xe": 17.9}, "electron_keV": 392.0}, "further_tests": ["In one r²SCAN trajectory at about 240 K, the relaxed damage from the kick of 17.2 eV was still there after 0.5 ps."], "structures": {"about": "Lengths are in Å, positions are Cartesian, and atoms are counted from 0.", "primitive_cell": {"symbols": ["Ge", "Ge"], "cell": [[0.0, 2.8393, 2.8393], [2.8393, 0.0, 2.8393], [2.8393, 2.8393, 0.0]], "positions": [[4.259, 4.259, 4.259], [5.6786, 5.6786, 5.6786]]}, "struck_atom_of_the_primitive_cell": 0, "supercell_in_primitive_vectors": [[-5, 2, 2], [-2, 5, -1], [-1, -2, -2]], "struck_atom_of_the_supercell": {"number": 0, "starts_at": [12.777, -18.455, -4.259]}, "supercell_after_the_kick_of_17.2_eV": {"symbols": ["Ge", "Ge", "Ge", "Ge", "Ge", "Ge", "Ge", "Ge", "Ge", "Ge", "Ge", "Ge", "Ge", "Ge", "Ge", "Ge", "Ge", "Ge", "Ge", "Ge", "Ge", "Ge", "Ge", "Ge", "Ge", "Ge", "Ge", "Ge", "Ge", "Ge", "Ge", "Ge", "Ge", "Ge", "Ge", "Ge", "Ge", "Ge", "Ge", "Ge", "Ge", "Ge", "Ge", "Ge", "Ge", "Ge", "Ge", "Ge", "Ge", "Ge", "Ge", "Ge", "Ge", "Ge", "Ge", "Ge", "Ge", "Ge", "Ge", "Ge", "Ge", "Ge", "Ge", "Ge", "Ge", "Ge", "Ge", "Ge", "Ge", "Ge", "Ge", "Ge", "Ge", "Ge", "Ge", "Ge", "Ge", "Ge", "Ge", "Ge", "Ge", "Ge", "Ge", "Ge", "Ge", "Ge", "Ge", "Ge", "Ge", "Ge", "Ge", "Ge", "Ge", "Ge", "Ge", "Ge", "Ge", "Ge", "Ge", "Ge", "Ge", "Ge", "Ge", "Ge", "Ge", "Ge", "Ge", "Ge", "Ge", "Ge", "Ge", "Ge", "Ge", "Ge", "Ge", "Ge", "Ge", "Ge", "Ge", "Ge", "Ge", "Ge", "Ge", "Ge", "Ge", "Ge", "Ge", "Ge", "Ge", "Ge", "Ge", "Ge", "Ge", "Ge", "Ge", "Ge", "Ge", "Ge", "Ge", "Ge", "Ge", "Ge", "Ge", "Ge"], "cell": [[11.3572, -8.5179, -8.5179], [11.3572, -8.5179, 8.5179], [-11.3572, -8.5179, -8.5179]], "positions": [[18.3, -18.47, -4.27], [14.16, -17.04, -2.85], [18.37, -15.52, -1.33], [19.91, -14.17, 0.03], [7.03, -12.77, -9.97], [8.46, -11.38, -8.51], [9.92, -12.78, -7.1], [11.33, -11.36, -5.67], [9.99, -15.66, -4.28], [11.35, -14.2, -2.84], [12.77, -12.78, -4.26], [14.19, -11.35, -2.85], [12.77, -15.61, -1.42], [14.2, -14.2, -0.01], [15.6, -12.76, -1.42], [17.04, -11.36, 0.0], [18.47, -9.94, -1.41], [19.9, -8.54, 0.03], [18.47, -12.76, 1.44], [19.91, -11.35, 2.84], [21.37, -9.95, 1.44], [22.84, -8.61, 2.89], [4.25, -9.92, -9.95], [5.65, -8.53, -8.49], [7.11, -9.91, -7.08], [8.55, -8.49, -5.67], [10.0, -7.04, -7.07], [11.49, -5.58, -5.72], [7.11, -12.79, -4.26], [8.48, -11.36, -2.81], [9.92, -9.94, -4.24], [11.35, -8.51, -2.85], [12.77, -7.08, -4.25], [14.23, -5.67, -2.85], [9.91, -12.78, -1.43], [11.37, -11.38, -0.03], [12.77, -9.93, -1.43], [14.22, -8.53, -0.03], [15.63, -7.09, -1.43], [17.04, -5.69, 0.01], [12.78, -12.78, 1.41], [14.22, -11.38, 2.82], [15.63, -9.94, 1.42], [17.04, -8.52, 2.84], [18.47, -7.11, 1.42], [19.9, -5.71, 2.85], [18.47, -9.94, 4.25], [19.9, -8.53, 5.66], [1.41, -9.94, -7.1], [2.83, -8.53, -5.68], [4.25, -7.09, -7.09], [5.69, -5.68, -5.68], [4.26, -9.94, -4.25], [5.68, -8.51, -2.84], [7.11, -7.09, -4.26], [8.54, -5.65, -2.86], [10.01, -4.24, -4.27], [11.49, -2.8, -2.94], [7.03, -9.96, -1.38], [8.47, -8.5, -0.02], [9.93, -7.09, -1.43], [11.34, -5.65, -0.03], [12.78, -4.26, -1.45], [14.19, -2.83, -0.01], [6.92, -12.87, 1.33], [8.37, -11.46, 2.74], [9.92, -9.94, 1.34], [11.43, -8.44, 2.77], [12.85, -7.02, 1.34], [14.22, -5.65, 2.84], [15.63, -4.24, 1.41], [17.05, -2.83, 2.85], [12.84, -9.94, 4.26], [14.22, -8.5, 5.7], [15.62, -7.09, 4.25], [17.04, -5.68, 5.68], [18.46, -7.12, 7.07], [19.85, -5.7, 8.5], [-1.44, -7.11, -7.11], [0.01, -5.71, -5.7], [1.42, -7.11, -4.25], [2.86, -5.7, -2.85], [4.27, -4.26, -4.25], [5.69, -2.84, -2.84], [1.41, -9.93, -1.41], [2.86, -8.53, 0.01], [4.27, -7.11, -1.41], [5.68, -5.67, -0.01], [7.12, -4.25, -1.43], [8.55, -2.83, -0.04], [10.0, -1.43, -1.48], [11.36, 0.0, -0.01], [3.85, -10.13, 1.62], [5.51, -8.58, 2.76], [7.03, -7.13, 1.43], [8.46, -5.67, 2.81], [9.93, -4.26, 1.41], [11.34, -2.83, 2.84], [9.86, -9.97, 4.23], [8.4, -8.44, 5.75], [9.92, -7.02, 4.26], [11.37, -5.65, 5.7], [12.78, -4.24, 4.25], [14.19, -2.83, 5.69], [12.78, -7.09, 7.1], [14.16, -5.66, 8.53], [15.6, -4.28, 7.09], [16.86, -2.78, 8.59], [-1.44, -4.34, -4.26], [0.07, -2.91, -2.76], [-1.43, -7.11, -1.41], [-0.02, -5.7, 0.03], [1.49, -4.34, -1.34], [2.86, -2.83, 0.03], [4.27, -1.43, -1.42], [5.69, 0.0, 0.0], [1.41, -7.12, 1.42], [2.83, -5.69, 2.84], [4.27, -4.27, 1.44], [5.7, -2.83, 2.84], [7.12, -1.42, 1.4], [8.49, 0.01, 2.85], [4.25, -7.1, 4.28], [5.65, -5.64, 5.67], [7.11, -4.24, 4.28], [8.55, -2.83, 5.71], [9.93, -1.4, 4.26], [11.35, 0.0, 5.68], [9.99, -4.23, 7.15], [11.49, -2.88, 8.61], [13.14, -4.07, 10.12], [13.14, -1.59, 12.59], [-1.44, -1.41, -1.34], [0.02, 0.03, 0.02], [1.41, -1.42, 1.44], [2.83, 0.01, 2.84], [4.25, 1.42, 1.4], [5.51, 2.9, 2.9], [4.26, -1.41, 4.25], [5.68, -0.01, 5.69], [7.03, 1.45, 4.24], [8.46, 2.81, 5.7], [3.86, 4.45, 4.06], [5.52, 5.6, 5.61]]}}, "run_times": ["r²SCAN relaxation of the crystal's own cell in VASP (2 atoms): 81 s on 16 vCPUs (AMD EPYC).", "r²SCAN relaxation in VASP (144 atoms): 297 s on 32 vCPUs (AMD EPYC).", "a leg of a r²SCAN trajectory in VASP, 10 runs (144 atoms): 417 to 3,677 s each on 32 vCPUs (AMD EPYC, Intel Xeon).", "r²SCAN relaxation after a trajectory, in VASP (144 atoms): 333 s on 32 vCPUs (AMD EPYC).", "single points in VASP (r²SCAN, PBEsol, RPBE), 3 runs (144 atoms): 89 to 190 s each on 32 vCPUs (Intel Xeon).", "single point in VASP (r²SCAN), 4 runs (144 atoms): 193 to 352 s each on 32 vCPUs (AMD EPYC, Intel Xeon).", "single points in VASP (r²SCAN, HSE06), 3 runs (144 atoms): 1,159 to 2,021 s each on 32 vCPUs (AMD EPYC, Intel Xeon).", "r²SCAN single point in VASP, with Bader's charges by critic2 (144 atoms): 117 s on 32 vCPUs (AMD EPYC)."]}